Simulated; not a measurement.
{"formula": "Mg2TeS", "space_group": "I-42d", "property": "quasiparticle band gap", "method": {"name": "G₀W₀ from r²SCAN, without phonons or spin–orbit coupling, but for the values that name the coupling", "program": "dft", "known_error": "In our tests on 16 semiconductors with heavy atoms, none an oxide, G₀W₀ from r²SCAN missed the measured band gap by 0.2 eV on average without spin–orbit coupling, and by 0.13 with it."}, "notes": ["For the gap with spin–orbit coupling, each band edge is moved as the coupling moves it in r²SCAN.", "Excitons absorb light below this gap: by some tens of meV in a covalent semiconductor, by up to several tenths of an eV in an oxide, and by 1 to 4 eV where molecular ions or separate groups, such as NO₂⁻ or VO₄³⁻, hold them.", "The DFT code gives the quasiparticle levels, and our own scripts extrapolate them in plane waves and k-points and interpolate them onto a denser mesh of k-points."], "caution": "The crystal's structure or ground state is in some doubt; see the notes after the results.", "structure": {"cell": {"a": 6.052, "c": 11.97}, "sites": [["Mg", "8d", 0.2935, 0.25, 0.125], ["Te", "4a", 0, 0, 0], ["S", "4b", 0, 0, 0.5]], "relaxed_in": "r²SCAN+rVV10", "starting_structure": "a calculated one from the Alexandria database"}, "values": {"band_gap_eV": 4.28, "gap_type": "direct", "valence_top_at": "Γ", "conduction_bottom_at": "Γ", "least_direct_gap_eV": 4.28, "numerical_error_eV": 0.06, "quasiparticle_weight_at_valence_top": 0.79, "quasiparticle_weight_at_conduction_bottom": 0.82, "gap_between_the_same_states_in_r²SCAN_eV": 3.17, "gap_between_the_same_states_with_bare_exchange_eV": 8.9, "band_gap_with_spin_orbit_eV": 4.17, "least_direct_gap_with_spin_orbit_eV": 4.17}, "ground_state": {"method": "r²SCAN+rVV10", "program": "dft", "energy_above_hull_meV_per_atom": 55, "band_gap_eV": 3.11, "band_gap_with_spin_orbit_eV": 3.0, "magnetic_order": "none"}, "notes_on_the_results": {"notes": ["G₀W₀ starts from r²SCAN without rVV10, whose gap on this structure is 3.17 eV.", "On 32 k-points, with the screening and the empty bands cut off at 100 eV, G₀W₀'s gap is an unconverged 4.12 eV. Extrapolating the mesh, from 16 and 32 points, changes that by +0.03 eV. Extrapolating the basis, by runs with harder PAW files and cutoffs of up to 260 eV on a coarser mesh, and by a remainder that is fitted to higher cutoffs in small cells, changes it by +0.14 eV. The numerical error is about ±0.06 eV, mostly from the basis.", "The remaining notes are on the crystal's structure and ground state.", "Learned potentials relaxed some other structures of this formula and put them higher, and DFT didn't calculate them, so one may still be lower."]}, "run_times": {"this_property": ["G₀W₀@r²SCAN quasiparticle energies with their ground state, 5 runs (8 atoms): from 9 s (4 k-points, 540 bands, 100 eV screening cutoff) to 56 s (32 k-points, 540 bands, 100 eV screening cutoff) on 4 vCPUs, summing to 2.4 min.", "G₀W₀@r²SCAN quasiparticle energies with their ground state (8 atoms, 4 k-points, 2,129 bands, 260 eV screening cutoff): 24 s on 16 vCPUs (AMD EPYC).", "r²SCAN+rVV10 single point with band energies (8 atoms, 75 k-points, bands at 6 k-points): 5 s on 4 vCPUs (Intel Xeon 6975P-C).", "r²SCAN single point, 2 runs (8 atoms): 8 s (75 k-points) and 15 s (200 k-points) on 4 vCPUs (Intel Xeon).", "r²SCAN single point with band energies, 2 runs (8 atoms, 75 k-points): 9 s (bands at 10 k-points) and 11 s (bands at 49 k-points) on 4 vCPUs (Intel Xeon 6975P-C).", "r²SCAN+SOC single point with band energies (8 atoms, 75 k-points, with a search for the band edges over many further k-points): 20 s on 4 vCPUs (AMD EPYC 9R45).", "Together these used 20 vCPU-minutes."]}}